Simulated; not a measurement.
{"formula": "V5W2Al", "space_group": "I4/mmm", "property": "optical response and colour of a metal", "method": {"name": "r²SCAN", "program": "dft", "known_error": "In our tests on 21 metals, its reflectance near 633 nm missed the measured one by 4 percentage points in the median, but by 19 to 28 in copper, TiN and AuAl₂, and in an earlier test by 38 in VN."}, "notes": ["The spectrum is that of independent particles, without local fields or spin–orbit coupling. The free electrons' damping isn't calculated, but taken as 0.1 eV. The transitions between bands are smeared by 0.1 eV, and their lifetimes, which would smooth peaks and dips, are left out.", "A reflectance is a flat surface's at normal incidence, and the colour is that of its mirror reflection in daylight. They and ε are means over polarisations. The film is free-standing and has that mean ε, and the sunlight is AM1.5G. The sphere is far smaller than the wavelength, and a value for a range is a mean over photon energy. The dip is the lowest clear local minimum from 390 to 750 nm, and its place is only rough.", "The lowest plasmon is taken as the first energy at which ε₁ rises through zero with an ε₂ under 2, or under 5 if that zero is sharp. The strongest peak of energy loss can lie far higher. Over 8 eV ε₁ often grazes zero, so the plasmon can be many eV wide, and another zero could have counted. Its energy hasn't been tested against measurement."], "values": {"unscreened_plasma_energy_of_free_electrons_eV": 4.6, "least_unscreened_plasma_energy_over_polarisations_eV": 4.52, "polarisation_of_plasmon_and_onset": "none, as they are those of the mean ε", "lowest_plasmon_eV": 21.9, "interband_onset_eV": null, "reflectance_percent": {"450 nm": 53, "550 nm": 52, "633 nm": 57, "650 nm": 59}, "permittivity_at_633_nm": {"ε1": -2.3, "ε2": 22}, "dip_in_reflectance": {"wavelength_nm": 550, "reflectance_percent": 52}, "interband_ε2": {"0.5 eV": 64, "0.75 eV": 58, "1 eV": 62, "1.25 eV": 43, "1.5 eV": 33, "2 eV": 21, "3 eV": 23, "5 eV": 9.9}, "plasmonic_quality_−ε1/ε2_at_633_nm": 0.11, "colour_CIELAB": {"L*": 78, "a*": 2, "b*": 0, "C*": 2}, "sunlight_absorbed_by_an_opaque_piece_percent": 38, "daylight_through_a_10_nm_film_percent": 21, "width_of_hyperbolic_range_eV": 0.0, "absorption_of_a_small_sphere_in_water_um2_per_um3": {"400 to 700 nm": 11, "700 to 1350 nm": 3.7}, "mean_interband_ε2_from_800_to_2500_nm": 51}, "structure": {"cell": {"a": 6.07, "c": 6.108}, "sites": [["V", "2a", 0, 0, 0], ["V", "8f", 0.25, 0.25, 0.25], ["W", "4c", 0, 0.5, 0], ["Al", "2b", 0, 0, 0.5]], "relaxed_in": "r²SCAN", "starting_structure": "a calculated one from the Alexandria database"}, "ground_state": {"method": "r²SCAN", "program": "dft", "energy_above_hull_meV_per_atom": 42, "magnetic_order": "none"}, "notes_on_the_results": {"notes": ["The free electrons' plasma energy is 4.60 eV (4.5 across c and 4.8 along c). The mean ε₁ first rises through zero at 0.70 eV, but with an ε₂ of 60 that is too damped to count as a plasmon. The lowest zero that is sharp, or has little loss, is the plasmon at 21.90 eV.", "The mean ε₂ of the transitions between bands is already over 1 at 0.3 eV, the lowest energy that is looked at, so no onset is given. A clear window, in which it stays under 1 just above the plasmon, is looked for only where the plasmon lies under 5 eV.", "The absorption of a small sphere of it in water has no strong, clear peak between 0.5 and 5 eV, but rises to 44 μm² per μm³ by 5 eV. The sphere's plasmon needs ε₁ near −3.5 and a small ε₂.", "From 3.15 eV to 3.49 eV, ε₁ is negative for one polarisation and positive for another, and that is the widest of several such stretches. But to count as hyperbolic it has to be larger in size than ε₂ in both, and no such range is 0.05 eV wide. Within that stretch it comes nearest at 3.43 eV, where ε is 1.3 + 25i across c and −0.97 + 24i along c."]}, "run_times": {"this_property": ["r²SCAN single point with independent-particle optics (8 atoms, 8×8×8 k-mesh, 120 bands, k·p interpolation between the k-points): 77 s on 4 vCPUs (AMD EPYC)."]}}